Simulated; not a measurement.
{"formula": "Y4C7", "space_group": "P2_1/c", "property": "vacancy", "of": {"defect": "C vacancy", "charge": 0}, "method": {"name": "r²SCAN supercell, relaxed in a fixed cell", "program": "dft", "known_error": "In 25 pure metals the vacancy's energy was 0.3 eV from the measured one on average and up to 1.1 eV off; no alloy or metallic compound was checked, and of magnetic compounds only two oxides, whose O vacancies were 0.3 and 0.9 eV too high."}, "notes": ["An element's sites are numbered in the order in which the structure lists them."], "caution": "The crystal's structure or ground state is in some doubt; see the notes after the results.", "values": {"formation_energy_with_its_atom_put_in_its_element_eV": null, "element_as": null, "change_of_net_moment_muB": null}, "structure": {"cell": {"a": 3.712, "b": 13.71, "c": 6.471, "beta": 104.61}, "sites": [["Y", "4e", 0.0542, 0.1632, 0.1605], ["Y", "4e", 0.3675, 0.0553, 0.7397], ["C", "2a", 0, 0, 0], ["C", "4e", 0.2667, 0.6049, 0.0495], ["C", "4e", 0.3805, 0.6964, 0.0472], ["C", "4e", 0.4674, 0.2162, 0.9237]], "relaxed_in": "r²SCAN", "starting_structure": "a calculated one from the Materials Project"}, "ground_state": {"method": "r²SCAN", "program": "dft", "energy_above_hull_meV_per_atom": 0, "magnetic_order": "none"}, "notes_on_the_results": {"notes": ["Its energy isn't settled. The electrons or holes that it frees crowd the bands of so small a supercell, which can make its energy far too high. In a supercell of 110 atoms that repeats every 11.0 Å, the calculation gave 0.82 eV for the vacancy on C1, against graphite (space group P6_3/mmc). A lone vacancy's energy in this crystal may be very different, so nothing here counts as a value. A learned potential (PET-OMat) gave DFT its first guess.", "The remaining notes are on the crystal's structure and ground state.", "The ground state's bands, in r²SCAN, touch or overlap only slightly, and that functional can close a real gap."]}, "run_times": {"this_property": ["The learned potential PET-OMat, relaxations of a supercell with a vacancy (109 atoms, 4 defect positions): 4.6 min on 16 vCPUs (AMD EPYC).", "r²SCAN relaxation in a fixed cell, 8 runs (12 k-points): from 52 s (110 atoms, 6 steps) to 4.1 min (109 atoms, 21 steps) on 16 vCPUs (AMD EPYC), summing to 17 min.", "r²SCAN single point, 7 runs: from 10 s (22 atoms, 60 k-points) to 5.3 min (109 atoms, 120 k-points) on 16 vCPUs (AMD EPYC), summing to 9.2 min.", "Together these used 8.2 vCPU-hours.", "Its runs, timed or not, include those on the perfect crystal, but not any shared ones behind its element's energy."]}}